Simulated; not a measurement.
{"formula": "FeV(PO4)2", "space_group": "P1", "property": "orbital make-up of the electronic states", "method": {"name": "r²SCAN+U (U = 2.5 eV on Fe and 1 eV on V), with Löwdin's projections of the states", "program": "our DFT code", "known_error": "In our tests on eleven compounds of Cr to Ni, VASP's U, which acts on other orbitals than our DFT code's, gave the d states 1 to 9 points more of the valence edge, in one made the lowest empty state another band's, and moved the d states' centre up by up to 0.4 eV and the anion's p down by up to 0.6 in the five where those were compared, while another choice of orbitals often changes a share by 10 to 60% of itself."}, "notes": ["Our DFT code projects the states on free atoms' orbitals, made orthogonal by Löwdin's method, and our own script averages over energy, so counts and shares are approximate.", "A shell's centre is the mean energy of the middle 80% of its filled states, over all its element's atoms, and its marks are the means around their 10% and 90% points. Its count includes its share of the bonds, so a formally empty shell has one too.", "What a shell has below the lowest energy that is counted, as in the 2s bands of N, O and F, is left out, so its count can be short.", "Energies are from the valence-band top, and states are counted down to −12 eV. A shell may have gaps between its marks, so its centre is a mean and needn't be a level. Weight in a distant band can pull a mark far out, and the centre too.", "The U lowers the filled states of the shell that it acts on and raises the empty ones, so these figures depend on its size.", "The shares of the highest filled and the lowest empty state are means over any states that are degenerate with them. Those within 0.3 eV can differ, since a flatter band nearby can outweigh that state.", "The rest of the states lies in shells that aren't named, such as most elements' outer s, or in no orbital, as between the atoms. Most metals' empty p shells aren't projected on, so their neighbours' counts and shares take in part of that weight.", "The remaining notes are on the crystal's structure and ground state.", "In our tests on oxides, the gap in r²SCAN with a U missed measured ones by 0.5 eV on average, and was about as often too wide as too narrow.", "r²SCAN+U can choose the wrong magnetic order, or give one to a crystal that really has none.", "With a U, an order of the d orbitals can distort a crystal far more than it really does."], "caution": "The crystal's structure or ground state is in some doubt; see the notes after the results.", "values": {"filled_shells": {"Fe 3d": {"electrons_per_atom": 5.6, "centre_eV": -7.11, "lower_mark_eV": -9.2, "upper_mark_eV": -3.2}, "V 3d": {"electrons_per_atom": 3.0, "centre_eV": -2.91, "lower_mark_eV": -7.4, "upper_mark_eV": -0.2}, "P 3p": {"electrons_per_atom": 1.0, "centre_eV": -6.81, "lower_mark_eV": -8.6, "upper_mark_eV": -3.9}, "O 2p": {"electrons_per_atom": 5.1, "centre_eV": -4.6, "lower_mark_eV": -8.5, "upper_mark_eV": -2.1}}, "shares_within_0.3_eV_of_the_valence_band_top_percent": {"V 3d": 74, "O 2p": 21, "Fe 3d": 1, "P 3p": 1, "the rest": 3}, "shares_within_0.3_eV_of_the_conduction_band_bottom_percent": {"V 3d": 84, "O 2p": 11, "Fe 3d": 4, "P 3p": 1, "the rest": 1}, "shares_of_the_highest_filled_state_percent": {"V 3d": 71, "O 2p": 24, "Fe 3d": 1, "P 3p": 1, "the rest": 2}, "shares_of_the_lowest_empty_state_percent": {"V 3d": 86, "O 2p": 10, "Fe 3d": 2, "P 3p": 1, "the rest": 1}, "other_spins_edge_below_the_valence_band_top_eV": 1.27, "other_spins_edge_above_the_conduction_band_bottom_eV": 0.03, "top_and_bottom_have_opposite_spins": true}, "structure": {"cell": {"a": 8.284, "b": 8.341, "c": 8.39, "alpha": 61.6, "beta": 61.85, "gamma": 62.15}, "sites": [["Fe", "1a", 0, 0, 0], ["Fe", "1a", 0.2112, 0.2074, 0.2045], ["Fe", "1a", 0.5014, 0.4997, 0.5003], ["V", "1a", 0.3551, 0.3528, 0.3527], ["V", "1a", 0.7121, 0.7125, 0.7107], ["V", "1a", 0.856, 0.8554, 0.852], ["P", "1a", 0.1066, 0.8032, 0.3981], ["P", "1a", 0.3066, 0.6035, 0.8985], ["P", "1a", 0.4039, 0.1057, 0.8053], ["P", "1a", 0.606, 0.9021, 0.306], ["P", "1a", 0.8073, 0.3998, 0.1029], ["P", "1a", 0.9028, 0.3072, 0.6022], ["O", "1a", 0.032, 0.8451, 0.2447], ["O", "1a", 0.102, 0.758, 0.9129], ["O", "1a", 0.1082, 0.2928, 0.448], ["O", "1a", 0.1802, 0.9597, 0.3537], ["O", "1a", 0.2496, 0.0279, 0.8511], ["O", "1a", 0.2604, 0.6004, 0.4138], ["O", "1a", 0.2933, 0.4495, 0.1], ["O", "1a", 0.3474, 0.5317, 0.7443], ["O", "1a", 0.3628, 0.178, 0.959], ["O", "1a", 0.4179, 0.2588, 0.6036], ["O", "1a", 0.4515, 0.1057, 0.29], ["O", "1a", 0.4618, 0.6806, 0.8532], ["O", "1a", 0.5311, 0.747, 0.3485], ["O", "1a", 0.6033, 0.4131, 0.2567], ["O", "1a", 0.6093, 0.9518, 0.7912], ["O", "1a", 0.6766, 0.8603, 0.4622], ["O", "1a", 0.7499, 0.3467, 0.5266], ["O", "1a", 0.76, 0.9174, 0.1035], ["O", "1a", 0.793, 0.6038, 0.9477], ["O", "1a", 0.851, 0.2466, 0.0281], ["O", "1a", 0.8578, 0.4614, 0.6749], ["O", "1a", 0.9171, 0.103, 0.7568], ["O", "1a", 0.9518, 0.7892, 0.6004], ["O", "1a", 0.9623, 0.3586, 0.176]], "relaxed_in": "r²SCAN+U (U = 2.5 eV on Fe and 1 eV on V)", "starting_structure": "a calculated one from the Alexandria database"}, "ground_state": {"method": "r²SCAN+U", "program": "our DFT code", "energy_above_hull_meV_per_atom": 41, "magnetic_order": "ferrimagnetic", "kind_of_order_is_decided_in_this_method": false}, "notes_on_the_results": {"notes": ["The remaining notes are on the crystal's structure and ground state.", "The crystal's relaxation began in space group R3 with 36 atoms in the primitive cell, and didn't keep that symmetry.", "Another structure of this formula, one from the Materials Project in space group P1 too but with its atoms arranged differently, lies 22 meV per atom below the crystal.", "The magnetic order is undecided, since the lowest states are too close to rank with confidence.", "The electrons with a U may settle in several states, and this is the lowest that a search found in this cell."]}, "run_times": {"this_property": ["Our DFT code, r²SCAN+U single point with density of states (36 atoms, 5×5×5 k-mesh, 8×8×8 k-mesh for the density of states, spin-polarised): 33 min on 16 vCPUs (Intel Xeon)."]}}